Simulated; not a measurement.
{"formula": "C2H7ClN4S", "space_group": "P2_1/c", "property": "refractive index and optical absorption", "method": {"name": "r²SCAN+rVV10 by independent particles, moved to HSE06's gap, without excitons, local fields, phonons or spin–orbit coupling", "program": "dft", "known_error": "In our tests on three crystals of molecules or rare-gas atoms the refractive index was 6 to 9% too high, partly because their relaxed cells are denser than the measured ones."}, "notes": ["Local fields, which are strong in a molecule or a molecular ion, would lower the index most along its bonds, and can halve the birefringence.", "The onsets rest on HSE06's gap, which is too narrow in such crystals, and leave out excitons, which lower a real edge and so take back much of that error, or reverse it. In our two tests, that gap lay 0.3 and 0.4 eV above the measured edge of absorption.", "The remaining notes are on the crystal's structure and ground state.", "In a crystal of molecules, the gap in r²SCAN+rVV10 was typically 35 to 45% narrower than by G₀W₀ in our tests."], "structure": {"cell": {"a": 6.499, "b": 6.49, "c": 14.72, "beta": 90.63}, "sites": [["C", "4e", 0.0088, 0.239, 0.0339], ["C", "4e", 0.245, 0.2093, 0.1676], ["H", "4e", 0.1254, 0.7358, 0.0901], ["H", "4e", 0.1408, 0.1972, 0.4119], ["H", "4e", 0.1503, 0.6355, 0.3592], ["H", "4e", 0.2934, 0.6757, 0.4617], ["H", "4e", 0.3113, 0.198, 0.5371], ["H", "4e", 0.4677, 0.2224, 0.7596], ["H", "4e", 0.4821, 0.084, 0.6579], ["N", "4e", 0.007, 0.2161, 0.4461], ["N", "4e", 0.162, 0.6897, 0.424], ["N", "4e", 0.1934, 0.2451, 0.5781], ["N", "4e", 0.4212, 0.2034, 0.6939], ["S", "4e", 0.1104, 0.0503, 0.234], ["Cl", "4e", 0.4931, 0.736, 0.085]], "relaxed_in": "r²SCAN+rVV10", "starting_structure": "a measured one from the Crystallography Open Database"}, "values": {"refractive_index_at_long_wavelengths": 1.79, "electronic_permittivity": 3.2, "refractive_index_at_589_nm": 1.84, "refractive_index_at_589_nm_by_polarisation": {"along b": 1.73, "at 25° from a": 1.87, "at 24° from c": 1.91}, "birefringence_at_long_wavelengths": 0.161, "birefringence_at_589_nm": 0.178, "abbe_number": 23, "onset_of_direct_absorption_at_1_per_μm_eV": 4.05, "onset_above_band_gap_eV": 0.09, "onset_of_direct_absorption_at_10_per_μm_eV": 4.16, "direct_absorption_at_589_nm_per_μm": 0, "efficiency_of_an_ideal_solar_cell_0.5_μm_thick_by_direct_absorption_percent": 0.0}, "ground_state": {"method": "r²SCAN+rVV10", "program": "dft", "energy_above_hull_meV_per_atom": 52, "magnetic_order": "none"}, "notes_on_the_results": {"notes": ["Every transition is moved up by 0.83 eV, which makes the least direct gap 3.96 eV, as in HSE06. That is also its band gap.", "The transition across r²SCAN+rVV10's least direct gap, at Γ, is forbidden or nearly so: its Kane energy 2|p|²/m is under 0.01 eV. The first transition at that point whose mean Kane energy is 1 eV or more lies 1.81 eV higher.", "Some polarisation reaches 1 per μm at 4.02 eV, and at 4.16 eV all of them do, a spread of 0.14 eV. The first polarisation lies at 30° from c and the last at 43° from a, 78° apart.", "Up to 11 eV, the mean ε₂, smoothed by 0.1 eV, has peaks of 2.2 at 4.9 eV, 2.7 at 6.1 eV, 3.0 at 8.3 eV and 3.1 at 9.9 eV.", "The remaining notes are on the crystal's structure and ground state.", "Its volume ends 5% smaller than in the measured structure from which it began. The calculation leaves out thermal and zero-point expansion."]}, "run_times": {"this_property": ["HSE06 single point with band energies (60 atoms, 8 k-points, bands at 4 k-points): 41 s on 16 vCPUs (Intel Xeon).", "r²SCAN+rVV10 single point with independent-particle optics (60 atoms, 32 k-points, 16-point k-mesh for the optics, 244 bands, k·p interpolation between the k-points): 50 s on 16 vCPUs (Intel Xeon).", "r²SCAN+rVV10 single point with independent-particle optics (60 atoms, 32 k-points, 1 k-point for the optics, 85 empty bands): 40 s on 16 vCPUs (Intel Xeon).", "Together these used 35 vCPU-minutes."]}}